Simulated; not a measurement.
{"formula": "HfVGa", "space_group": "P4/nmm", "property": "electron–phonon coupling and superconductivity", "method": {"name": "An attempt at harmonic phonons and their coupling to the electrons by linear response in r²SCAN, without spin–orbit coupling, and then at the isotropic Eliashberg equations, with an assumed μ* of 0.13, the conventional value (arXiv:cond-mat/9604124), which we take at the phonons' root mean square energy", "program": "dft", "known_error": "In our tests on 39 superconductors it gave 0.3 to 5.5 times the measured transition temperature, and typically 1.3 times, on 20 its λ was typically 1.5 times the value inferred from experiment, and a few metals that hardly superconduct, or don't, got transitions of up to 12 K."}, "notes": ["Spin fluctuations are left out, and if they are strong here they would lower the transition, or remove it.", "In our test, V and two compounds of Ni got three to five times their measured transitions, and other crystals that are rich in V, Cr or Ni may too.", "The remaining notes are on the crystal's structure and ground state.", "r²SCAN can give a metal moments that are too large, or that the real one lacks, and can choose the wrong order."], "caution": "Some of these results are doubtful; see the notes after them.", "structure": {"origin_choice": 2, "cell": {"a": 3.719, "c": 7.316}, "sites": [["Hf", "2c", 0.25, 0.25, 0.3581], ["V", "2a", 0.75, 0.25, 0], ["Ga", "2c", 0.25, 0.25, 0.7453]], "relaxed_in": "r²SCAN", "starting_structure": "a guess, made by putting other elements into another crystal's structure, and relaxing or resizing it with learned potentials"}, "values": {"electron_phonon_coupling_lambda": null, "superconducting_temperature_K": null}, "ground_state": {"method": "r²SCAN", "program": "dft", "energy_above_hull_meV_per_atom": 15, "magnetic_order": "antiferromagnetic"}, "notes_on_the_results": {"notes": ["No value is given. The ground state has moments, which a run in PBEsol didn't keep, and this calculation is of the crystal without them.", "The run's numbers follow all the same. They may be far off.", "The DFT code relaxed the crystal again in r²SCAN, where its volume is 1.0% smaller. Linear response gave its harmonic phonons and their coupling to the electrons, on a mesh that stands for a supercell 11 Å wide. The electrons' smearing of 0.4 eV, with which the phonons were calculated, can hide a weak charge-density wave. For the sums over the Fermi surface, the phonons and their coupling were interpolated onto a much denser mesh.", "Coupling: λ = 0.67, with 0.91 states per eV per atom at r²SCAN's Fermi level. The density of states is averaged over much less than 0.1 eV, and a mean over that range differs from it. The phonons that couple have a logarithmic mean of 15.6 meV and a root mean square of 21.5 meV, so λ⟨ω²⟩ = 310 meV². That product goes inversely as the mass of the atoms that move, so it weighs light atoms most, and compares the strength of scattering only between crystals of like masses. The highest phonon is 35.7 meV.", "Phonons under 18.9 meV give half of λ. By wavevector, the 36% of the zone that couples most strongly gives half. The three lowest of the 18 branches give 34%. By the atoms that move, Hf gives 0.27, V gives 0.22 and Ga gives 0.18.", "Transition: the isotropic Eliashberg equations give 3.7 K with an assumed repulsion of μ* = 0.13 at the phonons' root mean square energy, 5.2 K with 0.10 and 2.4 K with 0.16. McMillan's formula gives 4.2 K, and Allen and Dynes's 4.3 K.", "The anisotropic equations, which let the gap vary over the Fermi surface as it can in a clean crystal, and follow the density of states away from the Fermi level, give 4.2 K. At a quarter of that temperature, the middle 90% of the states at the Fermi level have gaps of 0.49 to 0.80 meV, a spread of 48% of their mean.", "The coupling makes the electrons 1 + λ = 1.67 times as heavy, and with that their heat capacity over the temperature is γ = 10.68 mJ/(mol K²) per formula unit. The bands alone give a plasma energy of E = 4.5 eV and a Fermi speed of v = 0.38 × 10⁶ m/s, in the mean over directions. Without defects, the London penetration depth is then ħc√(1 + λ)/E = 57 nm. Mitrović's fit gives a superconducting gap of Δ = 0.566 meV for the isotropic transition, and so a coherence length of ħv/(πΔ(1 + λ)) = 83.6 nm.", "With an eighth of the points on the mesh for the Fermi surface, λ comes out within 1%, and the transition within 0.1 K. The density of states on the mesh for the Fermi surface is 5% above the converged one, so λ is probably about as much too high. The figure that is given for the states at the Fermi level is the converged one, and not the mesh's. The phonons' own mesh wasn't refined. At q = (0.5, 0, 0), q = (0.5, 0, 0.5), q = (0.5, 0.5, 0) and q = (0.5, 0.5, 0.5) in the reciprocal axes of the cell that is given, where a distortion would double the primitive cell, the phonons are merely interpolated, so an instability there could be missed."]}, "run_times": {"this_property": ["r²SCAN single point, 2 runs (6 atoms): 5 s (100 k-points) and 15 s (968 k-points) on 4 vCPUs (Intel Xeon).", "r²SCAN relaxation (6 atoms, 384 k-points, 6 steps): 15 s on 4 vCPUs (Intel Xeon).", "r²SCAN DFPT electron–phonon coupling with its ground state, Boltzmann resistivity and Eliashberg equations (6 atoms, 486 k-points, 18-point q-mesh, 9,216-point fine k- and q-mesh): 10 min on 60 vCPUs (Intel Xeon).", "Together these used 10 vCPU-hours."]}}